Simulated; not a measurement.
{"step": "SiClF* → SiCl* + F*", "face": "C54-TiSi₂(111)", "about": "Part of a network of reactions for the thermal atomic layer deposition of TiSi2 on itself. The slab was cut from the crystal at rev-vdW-DF2's lattice (a = 4.805, b = 8.267, c = 8.541 Å), and is 6.9 Å thick, with its lowest 42% of atoms held and Si outermost. In rev-vdW-DF2 it had the lowest surface energy of 26 endings of 9 low-index faces that aren't polar, each in its smallest cell, at chemical potentials midway between those of the film's equilibria with its two neighbouring solids. In rev-vdW-DF2's tests of this slab with Cl, CO and an adatom, a finer k-mesh than the energies' moved an energy of adsorption by up to 0.01 eV (1.1%), a wider cell (where the site was the same) by 0.006 eV (0.5%), and more held layers by 0.04 eV (3.5%), where the percentages are of those energies' mean size. The film is taken to be this form of the crystal, though it may grow in another, or be amorphous.", "method": "Plane-wave PAW DFT in our DFT code. rev-vdW-DF2 made the structures and vibrations, from starts that learned potentials proposed, and r²SCAN+rVV10, optB88-vdW and RPBE are single points on those structures. optB88-vdW is close kin to rev-vdW-DF2, so their agreement shows little, and RPBE has no dispersion, so it binds large fragments too weakly. A star marks what is adsorbed. Each fragment is alone in its cell on a clean face, where a film that grows is crowded and rough. Energies are electronic, with no zero-point energy unless they say so. The slab is Ti24Si48, with its lowest 30 atoms held, in a cell of 1.36 nm² by 22.5 Å, with a dipole correction. Its k-mesh is 2×2 shifted for structures and 3×3 for energies, which are extrapolated from a Gaussian smearing of 0.2 eV. Each energy had a search for lower electronic states. rev-vdW-DF2's also tested for a magnet, and the other methods have spin only where it found one. Wavenumbers are with the slab held still, so by the reduced mass the stretch of a bond to one of its atoms is too low, by up to about half where that atom is much the lighter. Reactants and products are each at their lowest found, and apart, from runs that aren't among those timed here. Atoms count as bonded within 1.22 times the sum of their covalent radii plus 0.1 Å, and hollows of different stacking aren't told apart.", "search": "The learned potential PET-MAD began 18 scans and 40 guesses with the bonds half made, and refined the lowest, which it also tried at 24 other places. Another learned potential climbed from 32 copies of the lowest tops. DFT tried 4 of the lowest paths, and a lower one may exist. Moves between sites and conformers are taken to be faster than the step. One calculator jumped between all these structures, which is the likely cause of any warning on its trajectory's energy.", "known_errors": ["Against 15 barriers of small molecules on Ru, Rh, Ir and NiAl, derived from measurements (three are those of functionals that match molecular beams, one of them RPBE), the mean absolute error was 0.41 eV (46% of the mean size) in rev-vdW-DF2, 0.50 (55%) in r²SCAN+rVV10, 0.35 (39%) in optB88-vdW and 0.16 (18%) in RPBE. On average rev-vdW-DF2 put the 7 from the gas 0.56 eV (77%) too low, the 5 splittings on the surface 0.29 eV (31%) too low and the 3 recombinations 0.28 eV (22%) too high. In rev-vdW-DF2, 29 differences between them of over 0.2 eV (0.87 on average) were 58% off, and 86% had the right sign. So rev-vdW-DF2 missed our pass mark (0.2 eV and 25%, with differences under 50% off and 85% right in sign). RPBE met it. Trends between faces are barely tested. No measured case had a halogen, a precursor or a large ligand, or was on Mo or a silicide.", "A random 162 steps were searched again on PET-MAD alone, about three times as hard and from another seed. In rev-vdW-DF2 its top was over 0.1 eV lower (about 14% of a typical barrier) in 24, and that much higher in 11. Only 10 of the lower ones were converged saddles that lead to the products, and those were at most 0.5 eV lower.", "As a test of the program alone, VASP made r²SCAN+rVV10 single points on the same structures for 1099 steps of smaller fragments without spin. Its barriers differed from our DFT code's by a mean 0.004 eV (0.6% of their mean size), and by at most 0.03."], "outcome": "The top is a saddle that was converged on DFT's forces, with a negative curvature along its mode. DFT relaxations from its two sides gave the structures before and after it. Those could stop at 0.05 eV/Å, so either may be a shelf and no true minimum.", "top_above_the_reactants_eV": {"rev-vdW-DF2": 0.85, "r²SCAN+rVV10": 0.97, "optB88-vdW": 0.86, "RPBE": 0.8, "range": "0.17 eV, 20% of their mean size (0.12 eV without RPBE)"}, "reaction_energy_eV": {"rev-vdW-DF2": 0.3, "r²SCAN+rVV10": 0.41, "optB88-vdW": 0.37, "RPBE": 0.26, "range": "0.15 eV, 45% of their mean size (0.11 eV without RPBE)", "signs": "agree"}, "rates": {"about": "By transition-state theory, at kT/h over the highest in free energy of the top and the two sides, with no tunnelling, diffusion or count of equivalent paths. Where two fragments meet, a constant is per site, and is to be multiplied by both coverages. The adsorbate's atoms vibrate harmonically on a rigid slab, with imaginary modes and those under 50 cm⁻¹ raised to that, which understates the entropy of what is loosely bound.", "°C": [200, 300, 400], "forward": {"rev-vdW-DF2_zero_point_change_to_the_top_eV": -0.03, "rev-vdW-DF2_prefactor_over_the_top_at_300_°C_per_s": "3.6e+12", "log10_rate_constant_per_s": {"rev-vdW-DF2": [3.8, 5.3, 6.4], "r²SCAN+rVV10": [2.5, 4.3, 5.6], "optB88-vdW": [3.7, 5.2, 6.4], "RPBE": [4.3, 5.8, 6.8], "range": [1.8, 1.5, 1.2], "range_without_RPBE": [1.3, 1.0, 0.8]}}, "backward": {"rev-vdW-DF2_zero_point_change_to_the_top_eV": -0.02, "rev-vdW-DF2_prefactor_over_the_top_at_300_°C_per_s": "6.4e+12", "log10_rate_constant_per_s": {"rev-vdW-DF2": [7.1, 8.1, 8.8], "r²SCAN+rVV10": [7.0, 8.0, 8.8], "optB88-vdW": [7.7, 8.7, 9.3], "RPBE": [7.3, 8.2, 8.9], "range": [0.7, 0.7, 0.5], "range_without_RPBE": [0.7, 0.7, 0.5]}}}, "in_rev-vdW-DF2": {"apart": {"SiClF*": "Si to 2 Si and 1 Ti", "F*": "F to 1 Si", "SiCl*": "Si to 3 Si and 2 Ti"}, "along_the_path": {"before": {"eV_against_the_top_on_the_structures_mesh": -0.84, "parting_F1–Si2_Å": 1.62, "bonded": "Si to 2 Si and 1 Ti"}, "top": {"eV_against_the_top_on_the_structures_mesh": 0.0, "parting_F1–Si2_Å": 2.25, "bonded": "F to 1 Si; Si to 2 Si and 1 Ti"}, "after": {"eV_against_the_top_on_the_structures_mesh": -0.34, "parting_F1–Si2_Å": 4.18, "bonded": "F to 1 Si; Si to 3 Si and 2 Ti"}}, "at_the_top": {"bonds_to_the_slab_Å": {"F1–Si(s)": [1.76], "Si2–Ti(s)": [2.35], "Si2–Si(s)": [2.5, 2.69]}, "own_bonds_Å": {"F1–Si2": 2.25, "Si2–Cl3": 2.05}, "bader_charge_e": -0.77, "bader_charges_e": {"F1": -0.88, "Si2": 0.8, "Cl3": -0.7}, "work_function_eV": {"clean": 4.68, "with_it": 4.7}, "d_band_centre_of_the_bonded_atoms_when_clean_eV": 1.13, "largest_move_of_a_slab_atom_Å": 0.28, "wavenumbers_cm-1": "161i 45 62 104 156 165 212 451 584", "structure_Å": "F1 0.00 0.00 1.77; Si2 1.52 1.55 1.21; Cl3 2.34 1.53 3.08; Si(s) -0.59 0.26 0.14; Ti(s) 0.90 2.12 -0.99; Si(s) 2.89 0.54 -0.63"}}, "run_times": ["a search for a fragment's poses with the learned potential PET-MAD (75 atoms): 362 s on 16 vCPUs (AMD EPYC).", "a search for a step's saddles with the learned potential PET-MAD (75 atoms): 426 s on 16 vCPUs (AMD EPYC).", "rev-vdW-DF2 search for a saddle and its ends in our DFT code, with the learned potential PET-MAD choosing the steps, 2 runs (75 atoms): 497 to 784 s each on 16 vCPUs (AMD EPYC, Intel Xeon).", "rev-vdW-DF2 relaxation of a slab in our DFT code (72 atoms): 25 s on 16 vCPUs (AMD EPYC).", "rev-vdW-DF2 single point on a slab in our DFT code, with a search for lower electronic states, 3 runs (72 to 75 atoms): 15 to 278 s each on 16 vCPUs (AMD EPYC).", "r²SCAN+rVV10 single point on a slab in our DFT code, with a search for lower electronic states, 2 runs (72 to 75 atoms): 68 to 118 s each on 16 vCPUs (AMD EPYC).", "optB88-vdW single point on a slab in our DFT code, with a search for lower electronic states, 2 runs (72 to 75 atoms): 23 to 44 s each on 16 vCPUs (AMD EPYC).", "RPBE single point on a slab in our DFT code, with a search for lower electronic states, 2 runs (72 to 75 atoms): 31 to 42 s each on 16 vCPUs (AMD EPYC).", "searches for saddles and their ends with a learned potential, and not DFT (75 atoms): 16 s on one shared H100.", "rev-vdW-DF2 force constants of an adsorbate by finite differences in our DFT code (75 atoms): 278 s on 16 vCPUs (AMD EPYC)."]}